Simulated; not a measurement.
{"subject": "Segregation of B to the coincidence interface of Ir(111) with β-Si3N4(0001)", "series": ["Guests at the coincidence interface of Ir(111) with β-Si3N4(0001), in which the guest changes", "B at the interfaces of Ir (fcc), in which the other material or the faces that meet changes"], "method": "Plane-wave PAW r²SCAN, at a cutoff of 570 eV, with no spin–orbit coupling, zero-point energy or entropy. The periodic cell has 293 sites and one guest for every 1.60 nm² of the interface, 13.6 Å from its images. Its size is fixed, and its second interface, whose atoms are held, is 10.9 Å away across the Ir. The learned potential PET-MAD proposed forms at the interface from 344 starts. r²SCAN relaxed 20 of those forms, mostly the likeliest to be lowest. The perfect crystal, in a cell of 108 sites, was searched likewise. The starts had the guest both on sites and in holes, and an atom that it replaces goes to the perfect crystal. A guest beside a vacancy wasn't tried, and a large one may lie lower there. Nor was it tried on the sites of the Si3N4 or inside that, where it may lie lower. Relaxations ran to 0.015 eV/Å, looser than the program's default, on 2 k-points with a Gaussian smearing of 0.25 eV. Each energy is a single point on 16 k-points, at a smearing of 0.15 eV, with a search for lower electronic states, extrapolated to no smearing. In those the program solves a few k-points and interpolates to the rest, which isn't its default, and the search's trials take a coarser mesh. The other cells' meshes are about as dense. The other methods are such single points on r²SCAN's lowest structures, scaled to their own volume of Ir: PBEsol (480 eV, lengths × 0.9959) and RPBE (480 eV, lengths × 1.011). Neighbours are an element's atoms up to 1.25 times as far as its nearest. A segregation energy is a form's energy less that of the guest's lowest form in the perfect crystal, so a negative one means that the interface binds it. Whether the guest would dissolve or precipitate isn't tested.", "known_errors": "In our tests on 6 cases at interfaces, twice the area moved the lowest segregation energy by 0.04 eV on average (8% of the mean size, and at most 0.11 eV), and the change in the work of separation by 0.07 eV on average (8% of the mean size, and at most 0.18 eV). Harder searches on other potentials found a form over 0.05 eV lower, in the bulk or at the interface, in none of 20 random cases, and on the faces in 4 of 20. None of those tests had a compound wire or SiO2. ", "lab_check": "Too few measurements could be compared to pass or fail our segregation energies at interfaces. Against the only one, a loosely measured enthalpy at Al's interface with Al₂O₃, r²SCAN bound the guest too weakly, by 57% of the measured size.", "clean_interface": {"method": "r²SCAN", "surface_cells_of_wire_and_partner": [25, 3], "angle_between_their_shortest_lattice_vectors_deg": 30.0, "wire_strain_percent": 0, "partner_principal_strains_percent": [3.2, 3.2], "wire_thickness_A": 10.9, "partner_thickness_A": 12.0, "wire_atoms_in_a_full_layer": 25, "wire_atoms_added_at_the_interface": 0, "wires_outer_layers": [{"atoms": 25, "spacing_from_the_partners_first_layer_A": 2.03}], "pairs_across_the_interface": {"Ir-N": {"shortest_A": 2.04, "within_2.54_A": {"pairs_per_nm2": 9.4, "mean_A": 2.15}}, "Ir-Si": {"shortest_A": 2.26, "within_3.02_A": {"pairs_per_nm2": 13.7, "mean_A": 2.55}}}, "work_of_separation_J_m2": 2.36, "work_of_parting_one_layer_within_the_wire_J_m2": 4.24, "found_by": "learned potentials' searches over translations and the number of the wire's atoms, with the lowest forms relaxed in r²SCAN. The orientation and termination were chosen, and the interface was kept sharp."}, "in_the_perfect_crystal": [{"form": "interstitial", "r²SCAN": {"nearest_site_of_the_clean_cell_A": 1.92, "guest_to_neighbours_A": {"Ir": [2.05, 2.05, 2.05, 2.05, 2.05, 2.05]}, "guest_Voronoi_volume_A3": 8.6, "largest_move_of_the_host_A": 0.13, "guest_Bader_charge_e": 0.39}}, {"form": "in place of Ir", "r²SCAN": {"site_without_the_guest": {"neighbours": "12 Ir at a mean 2.72 Å", "Voronoi_volume_A3": 14.2}, "guest_off_that_site_A": 1.4, "guest_to_neighbours_A": {"Ir": [2.04, 2.04, 2.04, 2.04, 2.45]}, "guest_Voronoi_volume_A3": 12.5, "largest_move_of_the_host_A": 0.07, "guest_Bader_charge_e": 0.48, "above_the_lowest_eV": 0.61}}], "at_the_interface": [{"form": "interstitial, 0.2 Å from the plane, towards the Si3N4", "such_places_per_nm2": 0.62, "r²SCAN": {"nearest_site_of_the_clean_cell_A": 1.24, "guest_to_neighbours_A": {"N": [1.34]}, "guest_Voronoi_volume_A3": 11.8, "largest_move_of_the_host_A": 1.08, "guest_Bader_charge_e": 1.26, "segregation_energy_eV": -2.64}}, {"form": "interstitial, 0.2 Å from the plane, towards the Si3N4", "such_places_per_nm2": 0.62, "r²SCAN": {"nearest_site_of_the_clean_cell_A": 1.19, "guest_to_neighbours_A": {"N": [1.39]}, "guest_Voronoi_volume_A3": 10.3, "largest_move_of_the_host_A": 0.64, "guest_Bader_charge_e": 1.2, "segregation_energy_eV": -2.24}}, {"form": "interstitial, 0.3 Å from the plane, towards the Si3N4", "such_places_per_nm2": 0.62, "r²SCAN": {"nearest_site_of_the_clean_cell_A": 1.54, "guest_to_neighbours_A": {"N": [1.43], "Ir": [1.94, 2.09, 2.25]}, "guest_Voronoi_volume_A3": 11.8, "largest_move_of_the_host_A": 0.24, "guest_Bader_charge_e": 1.1, "segregation_energy_eV": -1.9}}, {"form": "in place of Ir, on the plane", "such_places_per_nm2": 0.62, "r²SCAN": {"site_without_the_guest": {"neighbours": "1 N at a mean 2.08 Å, 9 Ir at a mean 2.73 Å and 1 Si at a mean 2.73 Å", "Voronoi_volume_A3": 14.0}, "guest_off_that_site_A": 1.41, "guest_to_neighbours_A": {"N": [1.4]}, "guest_Voronoi_volume_A3": 13.2, "largest_move_of_the_host_A": 0.25, "guest_Bader_charge_e": 1.23, "segregation_energy_eV": -1.84}}, {"form": "in place of Ir, on the plane", "such_places_per_nm2": 0.62, "r²SCAN": {"site_without_the_guest": {"neighbours": "1 N at a mean 2.10 Å, 9 Ir at a mean 2.72 Å and 1 Si at a mean 2.64 Å", "Voronoi_volume_A3": 13.6}, "guest_off_that_site_A": 1.46, "guest_to_neighbours_A": {"N": [1.4]}, "guest_Voronoi_volume_A3": 13.0, "largest_move_of_the_host_A": 0.13, "guest_Bader_charge_e": 1.26, "segregation_energy_eV": -1.8}}, {"form": "interstitial, 0.2 Å from the plane, towards the Si3N4", "such_places_per_nm2": 0.62, "r²SCAN": {"nearest_site_of_the_clean_cell_A": 1.02, "guest_to_neighbours_A": {"N": [1.39]}, "guest_Voronoi_volume_A3": 10.4, "largest_move_of_the_host_A": 0.46, "guest_Bader_charge_e": 1.17, "segregation_energy_eV": -1.78}}, {"form": "off its site, on the plane, with one Ir site left empty 1.6 Å away", "such_places_per_nm2": 0.62, "r²SCAN": {"site_without_the_guest": {"neighbours": "1 N at a mean 2.20 Å, 1 Si at a mean 2.51 Å and 9 Ir at a mean 2.74 Å", "Voronoi_volume_A3": 14.6}, "guest_off_that_site_A": 1.63, "guest_to_neighbours_A": {"N": [1.39]}, "guest_Voronoi_volume_A3": 13.3, "largest_move_of_the_host_A": 0.44, "guest_Bader_charge_e": 1.24, "segregation_energy_eV": -1.77}}, {"form": "in place of Ir, on the plane", "such_places_per_nm2": 0.62, "r²SCAN": {"site_without_the_guest": {"neighbours": "1 N at a mean 2.06 Å, 9 Ir at a mean 2.73 Å and 1 Si at a mean 2.65 Å", "Voronoi_volume_A3": 13.7}, "guest_off_that_site_A": 1.47, "guest_to_neighbours_A": {"N": [1.39]}, "guest_Voronoi_volume_A3": 13.1, "largest_move_of_the_host_A": 0.21, "guest_Bader_charge_e": 1.25, "segregation_energy_eV": -1.76}}, {"form": "interstitial, 0.2 Å from the plane, towards the Si3N4", "such_places_per_nm2": 0.62, "r²SCAN": {"nearest_site_of_the_clean_cell_A": 1.4, "guest_to_neighbours_A": {"N": [1.41]}, "guest_Voronoi_volume_A3": 11.7, "largest_move_of_the_host_A": 0.41, "guest_Bader_charge_e": 1.13, "segregation_energy_eV": -1.75}}, {"form": "interstitial, on the plane", "such_places_per_nm2": 0.62, "r²SCAN": {"nearest_site_of_the_clean_cell_A": 1.42, "guest_to_neighbours_A": {"N": [1.4]}, "guest_Voronoi_volume_A3": 10.3, "largest_move_of_the_host_A": 0.33, "guest_Bader_charge_e": 1.21, "segregation_energy_eV": -1.73}}, {"form": "interstitial, 0.2 Å from the plane, towards the Si3N4", "such_places_per_nm2": 0.62, "r²SCAN": {"nearest_site_of_the_clean_cell_A": 1.54, "guest_to_neighbours_A": {"N": [1.35]}, "guest_Voronoi_volume_A3": 12.0, "largest_move_of_the_host_A": 0.72, "guest_Bader_charge_e": 1.25, "segregation_energy_eV": -1.68}}, {"form": "interstitial, 0.3 Å from the plane, towards the Si3N4", "such_places_per_nm2": 0.62, "r²SCAN": {"nearest_site_of_the_clean_cell_A": 1.53, "guest_to_neighbours_A": {"N": [1.44], "Ir": [1.98, 2.05, 2.29]}, "guest_Voronoi_volume_A3": 10.2, "largest_move_of_the_host_A": 0.31, "guest_Bader_charge_e": 1.13, "segregation_energy_eV": -1.6}}, {"form": "interstitial, on the plane", "such_places_per_nm2": 0.62, "r²SCAN": {"nearest_site_of_the_clean_cell_A": 1.4, "guest_to_neighbours_A": {"N": [1.42]}, "guest_Voronoi_volume_A3": 10.2, "largest_move_of_the_host_A": 0.34, "guest_Bader_charge_e": 1.15, "segregation_energy_eV": -1.59}}, {"form": "interstitial, 0.2 Å from the plane, towards the Si3N4", "such_places_per_nm2": 0.62, "r²SCAN": {"nearest_site_of_the_clean_cell_A": 1.39, "guest_to_neighbours_A": {"N": [1.4]}, "guest_Voronoi_volume_A3": 10.2, "largest_move_of_the_host_A": 0.34, "guest_Bader_charge_e": 1.16, "segregation_energy_eV": -1.55}}, {"form": "interstitial, 0.2 Å from the plane, towards the Si3N4", "such_places_per_nm2": 0.62, "r²SCAN": {"nearest_site_of_the_clean_cell_A": 1.48, "guest_to_neighbours_A": {"N": [1.41], "Ir": [1.93, 2.1, 2.18]}, "guest_Voronoi_volume_A3": 9.9, "largest_move_of_the_host_A": 0.29, "guest_Bader_charge_e": 1.15, "segregation_energy_eV": -1.52}}, {"form": "in place of Ir, 0.2 Å from the plane", "such_places_per_nm2": 0.62, "r²SCAN": {"site_without_the_guest": {"neighbours": "1 N at a mean 2.25 Å, 2 Si at a mean 2.62 Å and 9 Ir at a mean 2.73 Å", "Voronoi_volume_A3": 13.7}, "guest_off_that_site_A": 1.49, "guest_to_neighbours_A": {"N": [1.36]}, "guest_Voronoi_volume_A3": 11.9, "largest_move_of_the_host_A": 1.09, "guest_Bader_charge_e": 1.34, "segregation_energy_eV": -1.43}}, {"form": "interstitial, 0.7 Å from the plane, towards the Si3N4", "such_places_per_nm2": 0.62, "r²SCAN": {"nearest_site_of_the_clean_cell_A": 2.03, "guest_to_neighbours_A": {"N": [1.55, 1.55]}, "guest_Voronoi_volume_A3": 10.1, "largest_move_of_the_host_A": 0.55, "guest_Bader_charge_e": 1.5, "segregation_energy_eV": -1.42}}, {"form": "in place of Ir, 1.6 Å from the plane (the tightest site)", "such_places_per_nm2": 0.62, "r²SCAN": {"site_without_the_guest": {"neighbours": "1 Si at a mean 2.26 Å, 9 Ir at a mean 2.67 Å and 2 N at a mean 2.92 Å", "Voronoi_volume_A3": 13.4}, "guest_off_that_site_A": 0.82, "guest_to_neighbours_A": {"Ir": [2.01, 2.07, 2.2, 2.22, 2.43], "Si": [2.55]}, "guest_Voronoi_volume_A3": 11.6, "largest_move_of_the_host_A": 0.59, "guest_Bader_charge_e": 0.38, "segregation_energy_eV": -0.75}}], "lowest_form": {"segregation_energy_eV": {"r²SCAN": -2.64, "PBEsol": -2.57, "RPBE": -2.38}, "agreement": "The methods agree on the sign. In r²SCAN, PBEsol and RPBE the interface binds the guest. They span 0.26 eV, or 10% of the largest."}, "cohesion": {"method": "The cell is parted between its two materials by 13 Å of vacuum, with a dipole correction, and relaxed. The change in the work of separation is the guest's energy on the faces less that in its lowest form at the interface (Rice and Wang's measure), so a positive one strengthens it and a negative one embrittles it. This is ideal brittle parting, with no plasticity, and it matters only as far as the guest gathers there. r²SCAN relaxed 8 of the potential's forms on the faces. The two materials stay joined at the cell's second interface.", "lab_check": "This sort missed its lab check, of the sign of a guest's effect on adhesion. With the guest in the lowest form that counted on either face, r²SCAN (in some cases r²SCAN+rVV10) had the right sign in 12 of 13 cases where it lowers a measured adhesion, and in 6 of 11 where it raises one (3 of 11 before we found values on oxides' faces unsound, and stopped counting them). With the guest kept on the wire's face those were 9 of 13 and 9 of 11. Most of the measurements are loose, and a bare face can be far more reactive than a real one.", "doubts": ["Some of these results are doubtful; see the notes after them."], "with_the_guest_on_the_face_of_the_wire": {"form": "added, 1.2 Å beyond the outermost plane of the face of Ir", "r²SCAN": {"guest_to_neighbours_A": {"Ir": [2.0, 2.0, 2.01]}, "largest_move_of_the_host_A": 0.12, "guest_Bader_charge_e": 0.49, "change_in_work_function_eV": -0.01, "segregation_energy_eV": -1.36}}, "with_the_guest_on_the_face_of_the_other_material": {"form": "added, 0.4 Å beyond the outermost plane of the face of Si3N4", "r²SCAN": {"guest_to_neighbours_A": {"N": [1.27]}, "largest_move_of_the_host_A": 1.18, "guest_Bader_charge_e": 0.71, "change_in_work_function_eV": 0.02, "segregation_energy_eV": -1.17}}, "notes_on_the_results": {"doubts": ["In r²SCAN, on the faces, the final single point has forces of up to 0.29 eV/Å, so the form may lie somewhat lower.", "So its faces are metastable, and the value of a guest that disturbs them is unsure by up to about 0.8 eV.", "The bare Si3N4 is rough and soft. "]}}, "structure": {"about": "The lowest form at the interface, relaxed in r²SCAN, in Å, from the guest outwards. The interface is normal to z.", "cell": [[13.593, 0.0, 0.0], [-6.797, 11.772, 0.0], [-0.662, -0.207, 22.904]], "atoms": "B 0.00 0.00 0.00; N -1.07 -0.27 0.77; Ir 1.16 -0.89 -1.37; Ir -0.11 1.56 -1.36; Ir -1.64 -0.78 -1.29; Si 0.47 2.44 0.74; N 1.20 1.51 2.06; Si -1.48 -0.97 2.21; Ir 2.58 1.50 -1.33; Ir -0.28 -3.09 -1.45; N -0.72 -2.54 2.25; Si -0.20 -3.40 0.81; Ir -0.21 -0.06 -3.56; Ir -2.93 1.56 -1.33; N -1.11 3.34 0.77; N -0.87 -0.02 3.57; N 3.59 0.76 0.29; Si 0.16 1.43 3.51; Si 2.99 1.31 1.97; N 1.53 -3.50 0.84; Si -2.77 2.69 0.75; Ir 3.72 -0.89 -1.03; N -3.22 -1.05 2.19; Ir 2.35 -3.27 -1.11; N -3.12 1.79 2.20; Ir 1.29 3.90 -1.29; Ir -1.52 3.83 -1.35; N 1.29 4.04 0.91; Ir 2.49 -0.05 -3.57; Ir 1.18 2.32 -3.52; Ir 1.14 -2.42 -3.57; Ir -3.00 -3.10 -1.18; Ir -1.57 2.28 -3.53; Ir -1.66 -2.37 -3.50; Ir -2.97 -0.06 -3.48; Ir -4.36 -0.78 -1.22; N -0.87 2.92 3.49; Si -4.18 0.41 2.12; N 3.62 -2.14 2.22; N -3.22 -3.48 0.84; N 3.40 0.41 3.46; Si 2.53 -3.56 2.19; Si -0.20 -3.38 3.66; Si -0.26 4.95 0.72; Si 4.61 -1.98 0.82; N 3.68 2.93 2.00; Si -3.85 -2.66 2.19; N -1.03 -5.05 0.81; Si -2.65 2.71 3.58; N -5.18 0.43 0.68; N 1.15 1.41 4.96; Si -1.38 -0.85 5.03; N 1.57 -3.51 3.65; Si 2.57 4.28 2.14; Ir 5.20 1.46 -1.02; Si 4.13 -1.21 3.58; Ir 3.80 -2.40 -3.35; N -3.74 4.11 0.81; Ir 3.88 3.89 -1.37; N -0.67 -2.48 5.08; Ir 3.87 2.31 -3.54; Si -0.16 4.57 3.59; Ir -1.52 -5.48 -1.28; N 1.59 4.32 3.60; Ir -0.21 4.67 -3.52; Si 2.91 1.26 4.95; Ir 1.16 -5.63 -1.27; Ir 1.13 0.75 -5.73; Ir -4.25 3.93 -1.20; Ir -0.21 -4.75 -3.54; Si -2.86 -5.14 0.74; Ir -5.62 1.53 -1.19; Ir -0.22 -1.63 -5.73; Ir -1.60 0.73 -5.72; Ir -4.31 -2.38 -3.44; Ir -4.32 2.32 -3.47; N -3.15 -1.04 5.04; N -0.63 5.63 2.25; N -3.38 -3.54 3.64; N -3.16 1.85 5.02; N -0.94 -4.99 3.62; Ir 5.18 -0.06 -3.50; Ir 5.19 -3.33 -1.21; N 6.17 -1.06 0.78; N -5.20 0.42 3.58; Ir 2.51 4.67 -3.53; Ir 2.49 -4.75 -3.50; Ir 2.52 -1.62 -5.72; N 3.59 -4.98 2.09; Ir -0.24 3.10 -5.69; Ir -2.94 4.64 -3.47; N -0.87 0.00 6.46; N 3.61 -2.04 5.04; Si -4.20 0.40 5.02; N -3.39 4.33 3.58; Ir -2.94 -4.74 -3.48; Si 0.16 1.45 6.42; Ir -5.69 -0.05 -3.47; Ir -2.97 -1.63 -5.74; Si 2.59 -3.51 5.05; Ir 6.47 -0.90 -1.36; N 5.63 -3.47 0.97; N 3.64 2.88 4.98; Si -3.95 5.18 2.12; Si -2.70 -5.16 3.62; Ir 3.84 -5.56 -1.36; Si -3.88 -2.66 5.06; Ir 3.86 0.75 -5.74; N 5.90 -1.03 3.56; Ir 2.49 3.10 -5.74; Si -6.95 0.63 0.75; Ir 1.15 -3.99 -5.74; N -0.89 2.89 6.42; Si 2.59 4.31 5.03; Ir -2.96 3.09 -5.70; Ir -1.60 -3.96 -5.72; Ir -4.30 0.74 -5.72; N 3.40 0.40 6.42; Si -0.17 -3.34 6.52; Si 5.29 -4.65 2.24; N -0.65 5.40 5.04; Si -2.65 2.70 6.45; N 1.60 -3.50 6.49; Si 7.17 -2.58 0.78; Si 4.14 -1.22 6.48; Ir 6.54 -2.43 -3.51; Si -6.95 0.59 3.61; Ir 5.19 -1.61 -5.68; Ir 5.20 -4.76 -3.51; Si -0.17 4.51 6.46; N -7.45 1.46 2.19; N 5.85 -3.84 3.68; N 1.60 4.33 6.46; N 3.63 -4.95 5.05; Ir 3.84 -3.96 -5.73; Ir 1.14 5.45 -5.72; Ir 1.14 -0.84 -7.92; Ir -1.59 5.44 -5.71; Si -1.39 -0.86 7.89; N 1.15 1.44 7.86; Ir -1.57 -0.86 -7.88; Ir -5.68 4.64 -3.44; Ir -0.23 1.57 -7.95; Ir -7.03 2.27 -3.37; N -3.40 -3.54 6.49; Ir -7.10 3.82 -1.22; Ir -4.31 -3.95 -5.71; N -5.65 5.50 2.26; Si -3.89 5.20 5.02; Si 6.94 -2.47 3.66; N -0.89 -4.97 6.53; N -5.20 0.43 6.47; N -0.66 -2.48 7.95; N -7.41 3.96 0.81; N -3.40 4.32 6.46; Ir 2.50 1.55 -7.96; Si 2.91 1.25 7.88; Ir -0.22 -3.19 -7.90; Si -6.59 5.45 0.81; Ir -2.94 1.50 -7.94; Ir -5.68 3.08 -5.68; N -3.17 -1.03 7.95; Ir 7.92 -3.20 -1.30; N -3.16 1.84 7.89; Si -2.66 -5.15 6.50; N 8.00 -2.59 2.27; Ir 6.61 -5.58 -1.26; Si 5.39 -4.75 5.08; Ir 3.83 -0.82 -7.92; N 5.90 -1.03 6.51; Ir 1.09 3.85 -7.94; Si -8.12 3.09 2.09; N 3.64 -2.08 7.92; Ir -1.54 3.85 -7.95; Si -4.21 0.42 7.92; Ir -4.32 5.43 -5.69; Ir 2.47 -3.20 -8.06; Si 2.59 -3.51 7.91; Ir -7.02 0.74 -5.67; Ir -4.29 -0.86 -7.92; N -7.46 1.45 5.05; Ir -2.93 -3.21 -8.04; N 3.65 2.88 7.92; Si -3.88 -2.66 7.92; N -5.66 5.36 5.07; Si -6.67 5.38 3.64; N -0.86 0.03 9.27; N -7.68 3.92 3.59; Si 2.61 4.32 7.89; Si 0.12 1.47 9.29; Si -6.97 0.59 6.50; Ir 6.54 -3.99 -5.72; N -0.66 5.38 7.89; Ir 3.87 3.91 -7.88; Ir 5.23 1.56 -7.93; N 5.92 -3.91 6.51; Ir 1.13 -5.55 -7.90; N -0.88 2.88 9.27; N 7.95 -2.48 5.08; Ir -1.58 -5.53 -7.90; Ir -4.32 3.87 -7.89; Ir -5.65 1.53 -7.90; Si 6.95 -2.46 6.52; Ir 7.92 -1.63 -5.68; Ir 7.93 -4.75 -3.51; N 3.35 0.32 9.33; Ir 5.17 -3.18 -7.91; Si -0.20 -3.35 9.42; Ir -0.20 0.00 -10.01; Si -2.61 2.73 9.31; N -5.64 -2.46 7.95; N 3.65 -4.95 7.96; Si -8.19 3.07 5.02; N 1.55 -3.61 9.32; Ir -8.35 4.67 -3.48; Si -3.88 5.20 7.89; Ir 6.56 -0.83 -7.87; Si -0.16 4.45 9.31; Ir 3.82 -5.55 -7.86; N 1.58 4.34 9.27; Si 4.14 -1.28 9.42; Ir 2.52 -0.02 -10.12; N -3.28 -3.53 9.32; Ir -2.92 -0.16 -10.11; Ir 1.07 -2.33 -10.24; Ir -7.03 5.42 -5.72; Ir 1.14 2.30 -10.26; Ir -8.36 3.08 -5.71; Ir -1.61 2.30 -10.25; N -5.24 0.52 9.36; Ir -1.58 -2.56 -10.31; Si 5.43 -4.77 7.94; Si -6.65 5.37 6.51; N -3.38 4.29 9.28; N -7.68 3.92 6.46; N -0.89 -4.96 9.53; Si -1.34 -0.75 10.74; N 1.06 1.51 10.71; Ir 9.33 -5.54 -1.28; N -7.47 1.45 7.93; Si -2.63 -5.16 9.42; N -0.73 -2.41 10.81; Si 2.74 1.15 10.72; Ir 3.94 2.40 -10.12; Ir 3.88 -2.29 -10.17; Ir -0.23 -4.76 -10.06; N -5.66 5.36 7.95; N -3.15 -0.83 10.68; Ir -4.31 2.26 -10.11; N 5.91 -1.04 9.50; Ir -0.23 4.67 -10.26; N -3.03 1.88 10.72; Ir 2.44 4.67 -10.01; Ir 5.24 -0.04 -10.05; Ir -4.43 -2.43 -10.16; Ir -7.02 3.90 -8.05; Ir -2.93 4.62 -10.00; N 3.56 -2.30 10.66; Ir -5.69 -0.08 -10.03; Si -4.21 0.64 10.74; N 3.47 2.80 10.68; Ir 2.35 -4.70 -10.32; Si -3.72 -2.55 10.70; Si 2.62 -3.71 10.69; Ir 7.92 -3.21 -7.90; Ir 6.54 -5.55 -7.94; Ir -2.98 -4.84 -10.22; Si -7.02 0.62 9.43; Si -8.18 3.07 7.90; N 6.03 -3.94 9.37; N -10.09 5.75 2.18; Si 2.48 4.32 10.74; N -0.68 5.24 10.72; Si 7.01 -2.45 9.44; Ir 6.54 -2.38 -10.03; N -5.41 -2.44 10.68; Ir 5.08 -4.73 -10.10; N 3.82 -5.07 10.69; Si -3.81 5.09 10.75; Ir -6.94 2.22 -10.16; Ir -9.73 5.47 -5.70; Ir -5.58 4.67 -10.25; N -9.98 5.76 5.06; Si -6.64 5.41 9.42; N -7.73 4.02 9.31; Si 5.62 -4.89 10.76; N -7.61 1.63 10.67; N -5.55 5.39 10.81; Ir 9.29 -5.53 -7.91; Ir 7.88 -4.74 -10.11; Si -8.35 3.16 10.69; N -9.96 5.77 7.95; Ir -8.26 4.75 -10.30; N -9.98 5.68 10.81"}, "run_times": ["relaxations with the learned potential PET-MAD, which propose the guest's sites, 4 runs (108 to 293 atoms): 134 to 5,546 s each on 16 vCPUs (AMD EPYC).", "r²SCAN relaxation, 3 runs (108 to 109 atoms): 135 to 854 s each on 8 vCPUs (AMD EPYC, Intel Xeon).", "r²SCAN single point, with a search for lower electronic states, in the DFT code, 2 runs (108 atoms): 302 to 504 s each on 16 vCPUs (AMD EPYC).", "r²SCAN single point, with a search for lower electronic states, in the DFT code, 21 runs (109 to 294 atoms): 40 to 285 s each on one H100.", "PBEsol stresses of the perfect crystal, for its lattice, in the DFT code (1 atoms): 5 s on 16 vCPUs (AMD EPYC).", "PBEsol single point, with a search for lower electronic states, in the DFT code, 4 runs (109 to 294 atoms): 26 to 94 s each on one H100.", "PBEsol single point, with a search for lower electronic states, in the DFT code, 3 runs (108 to 293 atoms): 21 to 77 s each on one H200.", "RPBE stresses of the perfect crystal, for its lattice, in the DFT code (1 atoms): 5 s on 16 vCPUs (AMD EPYC).", "RPBE single point, with a search for lower electronic states, in the DFT code, 4 runs (109 to 294 atoms): 32 to 81 s each on one H100.", "RPBE single point, with a search for lower electronic states, in the DFT code, 3 runs (108 to 293 atoms): 22 to 73 s each on one H200.", "r²SCAN relaxation, 2 runs (293 atoms): 17 to 26 s each on one H200.", "r²SCAN relaxation, 41 runs (293 to 294 atoms): 19 to 50 s each on one H100.", "r²SCAN single point, with a search for lower electronic states, in the DFT code, 2 runs (293 atoms): 103 to 166 s each on one H200."]}